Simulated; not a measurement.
{"formula": "Y3Zn2In", "space_group": "P4/mmm", "property": "Bader charges", "method": {"name": "r²SCAN, with Bader's analysis of the density", "program": "our DFT code", "known_error": "In our tests on over 100 crystals, our DFT code's and VASP's mean charges of an element differed by 0.01 e in the median, and by about 0.3 e at most, in perchlorates, where our DFT code's match a calculation with all the electrons."}, "notes": ["A Bader charge is not an oxidation state: in a salt it's usually smaller, and in an alloy it also counts how the atoms share the space.", "Our own script averages the atoms' charges, and gives any maximum of the density on a bond between two like atoms of a non-metal or metalloid to those atoms.", "Electrons between the atoms, as in an electride, count as an atom's unless the density has a maximum there."], "caution": "The crystal's structure or ground state is in some doubt; see the notes after the results.", "structure": {"cell": {"a": 3.568, "c": 11.255}, "sites": [["Y", "1a", 0, 0, 0], ["Y", "2g", 0, 0, 0.3151], ["Zn", "2h", 0.5, 0.5, 0.153], ["In", "1d", 0.5, 0.5, 0.5]], "relaxed_in": "r²SCAN", "starting_structure": "a calculated one from the Alexandria database"}, "values": {"mean_charges_e": {"Y": 1.45, "Zn": -1.46, "In": -1.44}, "mean_basin_volumes_Å3": {"Y": 17.9, "Zn": 27.5, "In": 34.6}}, "ground_state": {"method": "r²SCAN", "program": "our DFT code", "energy_above_hull_meV_per_atom": 17, "magnetic_order": "ferromagnetic", "kind_of_order_is_decided_in_this_method": false}, "notes_on_the_results": {"notes": ["The remaining notes are on the crystal's structure and ground state.", "The magnetic order is undecided, since the lowest states are too close to rank with confidence. DFT often gives a metal weak moments that the real one lacks, so this one's may not be real."]}, "run_times": {"this_property": ["Our DFT code, r²SCAN single point with Bader charges (6 atoms, 588 k-points, spin-polarised): 55 s on 4 vCPUs (AMD EPYC)."]}}